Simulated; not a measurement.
{"formula": "Hf4CoNi3", "space_group": "Pmm2", "property": "magnetic ground state among collinear orders", "method": {"name": "r²SCAN", "program": "dft", "known_error": "On metals of V to Ni other than oxides and halides in our tests, it told rightly whether a magnet has a net moment or is an antiferromagnet in 82 of 96, made strong magnets' net moments 14% too large on average, and gave moments to 13 of 22 that have no magnetic order. Its competing phases and elements may have used any of our builds. Put on one zero, their energies agreed within 0.13 meV per atom in nine of ten, but about one magnetic run in fifty ended in another state."}, "notes": ["The moments are spins alone, and a site's is that within a sphere whose radius is about 0.4 of its atom's shortest bond.", "A label such as Hf1 counts that element's sites, in the structure's order.", "The values with spin–orbit coupling rest on a further run, with no atom moved and the spins started along c. All the others leave it out.", "r²SCAN puts the magnetic metals Cr, Fe and Co too low in energy beside many of their compounds, so one that has been made can seem unstable, most of all where that element is among its competing phases.", "Plain r²SCAN's moments in the antiferromagnetic metals that we tested were about right where the measured ones are large, but 1 to 2 μB too high where those are about 2 μB or less. Plain r²SCAN also gives moments, small or large, to many metals that have no magnetic order."], "caution": "Some of these results are doubtful; see the notes after them.", "values": {"magnetic_order": "antiferromagnetic", "kind_of_order_is_decided_in_this_method": true, "net_moment_μB_per_formula_unit": 0.0, "site_moments_μB": {"Hf1": [0.03, -0.03], "Co": [0.74, -0.74]}, "with_spin_orbit": {"sizes_of_spin_moments_μB": {"Co": 0.71}}, "without_it_on_the_same_k_points": {"sizes_of_spin_moments_μB": {"Co": 0.71}}, "list_of_orders": [{"order": "the ground state's order (spins opposed in all of the Co–Co pairs at 4.08 Å and all at 9.75 Å)", "energy_meV_per_magnetic_atom": -3.3}, {"order": "spins opposed in all of the Co–Co pairs at 4.08 Å and none at 9.75 Å", "energy_meV_per_magnetic_atom": -1.9}, {"order": "spins opposed in none of the Co–Co pairs at 4.08 Å and all at 9.75 Å", "energy_meV_per_magnetic_atom": -1.3}, {"order": "parallel spins", "energy_meV_per_magnetic_atom": 0}]}, "structure": {"cell": {"a": 3.191, "b": 4.086, "c": 9.757}, "sites": [["Hf", "1a", 0, 0, 0], ["Hf", "1b", 0, 0.5, 0.2838], ["Hf", "1c", 0.5, 0, 0.5066], ["Hf", "1d", 0.5, 0.5, 0.7836], ["Co", "1a", 0, 0, 0.7299], ["Ni", "1b", 0, 0.5, 0.5574], ["Ni", "1c", 0.5, 0, 0.2267], ["Ni", "1d", 0.5, 0.5, 0.0624]], "relaxed_in": "r²SCAN", "starting_structure": "a calculated one from the Alexandria database"}, "ground_state": {"method": "r²SCAN", "program": "dft", "energy_above_hull_meV_per_atom": 30}, "notes_on_the_results": {"notes": ["By their coarse meshes of k-points, the list's energies can be several meV off.", "Spins are parallel out to 3.19 Å, and opposed in all of the Co–Co pairs at 4.09 Å and in all at 5.18 Å. The spins form alternating (011) layers, 3.8 Å apart.", "This is the lowest state found from 12 collinear starts. The list's distances and energies, per Co, are from rougher runs with fewer k-points, on the structure relaxed from parallel spins. With the two compared states relaxed and with the full k-points, this state lies 5.7 meV per Co below parallel spins. The list leaves out the state without moments, which lies at +23."]}}